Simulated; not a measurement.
{"fragment": "TiI3", "formula": "TiI3", "face": "TiN(100)", "about": "Part of a network of reactions for the thermal atomic layer deposition of TiN on itself. The slab was cut from the crystal at rev-vdW-DF2's lattice (a = 4.230 Å), and is 6.4 Å thick, with its lowest 50% of atoms held and N and Ti outermost. In rev-vdW-DF2 it had the lowest surface energy of 6 endings with the film's own formula, of 6 low-index faces that aren't polar, each in its smallest cell. In rev-vdW-DF2's tests of this slab with Cl, CO and an adatom, a finer k-mesh than the energies' moved an energy of adsorption by up to 0.03 eV (1.4%), a wider cell (where the site was the same) by 0.010 eV (0.5%), and more held layers by 0.12 eV (6.2%), where the percentages are of those energies' mean size. Its low work function can bring the program's warning of density in the vacuum, but 7.5 Å more vacuum moved the energies of NH₃, NH₂ and Br by under 0.001 eV (0.1% of their binding). Vibrations are taken on a rigid slab, so by the reduced mass the stretch of a bond to one of its N, other than H's, can be a quarter or more too low.", "method": "Plane-wave PAW DFT. rev-vdW-DF2 made the structures and vibrations, from starts that learned potentials proposed, and r²SCAN+rVV10, optB88-vdW and RPBE are single points on those structures. optB88-vdW is close kin to rev-vdW-DF2, so their agreement shows little, and RPBE has no dispersion, so it binds large fragments too weakly. A star marks what is adsorbed. Each fragment is alone in its cell on a clean face, where a film that grows is crowded and rough. Energies are electronic, with no zero-point energy unless they say so. The slab is Ti48N48, with its lowest 48 atoms held, in a cell of 1.07 nm² by 22.5 Å, with a dipole correction. Its k-mesh is 2×2 shifted for structures and 3×3 for energies, which are extrapolated from a Gaussian smearing of 0.2 eV. Each energy had a search for lower electronic states. rev-vdW-DF2's also tested for a magnet, and the other methods have spin only where it found one. Free molecules and solids were relaxed in rev-vdW-DF2 too, in cells and meshes of their own, and each method has one cutoff for them and the slab. Atoms count as bonded within 1.22 times the sum of their covalent radii plus 0.1 Å, and hollows of different stacking aren't told apart. Wavenumbers are with the slab held still, so by the reduced mass the stretch of a bond to one of its atoms is too low, by up to about half where that atom is much the lighter.", "search": "The learned potential PET-MAD relaxed 112 starts, which were made by docking it at random sites. It then tried 64 changes to the lowest. Another learned potential relaxed 144 more starts. DFT relaxed 3 of the proposed structures.", "known_errors": ["Against 9 binding energies of H, O and small molecules on Ru, Rh and Ir, derived from measurements, the mean absolute error was 0.33 eV (29% of the mean size) in rev-vdW-DF2, 0.49 (43%) in r²SCAN+rVV10, 0.33 (29%) in optB88-vdW and 0.29 (25%) in RPBE. In rev-vdW-DF2, all of them were too strong. RPBE's error is mostly that of NH₃ and two alkanes, which it binds too weakly or not at all. In rev-vdW-DF2, 7 differences between them of over 0.2 eV (0.61 on average) were 25% off, and 100% had the right sign. So rev-vdW-DF2 missed our pass mark (0.2 eV and 25%, with differences under 50% off and 85% right in sign). Trends between faces are barely tested. No measured case had a halogen, a precursor or a large ligand, or was on Mo or a compound.", "In all 26 whole reactions that were checked against tabulated enthalpies (of metal halides, carbonyls and RuO₄), all four methods put the way from the gaseous precursor to the film too far uphill, by a mean 1.6 to 1.9 eV a molecule (47% to 57% of the mean size). Their spread doesn't show this error, and how it's shared among the steps is unknown.", "A random 75 early fragments were searched again, about three times as hard and from another seed. In rev-vdW-DF2 that found a state over 0.1 eV lower (3% of a mean formation energy) in 6 of them, by at most 0.8 eV. The larger ones among them had had about 50 to 65 starts on PET-MAD, where later ones have 112."], "adsorption_energy_eV": {"reaction": "TiI3(g) → TiI3*", "unpaired_electrons_in_the_gas": 1, "rev-vdW-DF2": -3.56, "r²SCAN+rVV10": -3.85, "optB88-vdW": -3.65, "RPBE": -1.86, "range": "1.99 eV, 62% of their mean size (0.29 eV without RPBE)", "signs": "agree"}, "formation_energy_eV": {"reaction": "Ti(solid) + 3 HI(g) → TiI3* + 1.5 H2(g)", "rev-vdW-DF2": -5.95, "r²SCAN+rVV10": -6.68, "optB88-vdW": -6.28, "RPBE": -4.45, "range": "2.23 eV, 38% of their mean size (0.73 eV without RPBE)", "signs": "agree"}, "desorption": {"about": "Whole, by detailed balance with an ideal gas, assuming that every collision sticks with no barrier, on 15 sites a nm². It may react sooner. The adsorbate's atoms vibrate harmonically on a rigid slab, with imaginary modes and those under 50 cm⁻¹ raised to that, which understates the entropy of what is loosely bound.", "°C": [200, 300, 400], "rev-vdW-DF2_zero_point_change_on_adsorbing_eV": 0.02, "free_energy_of_adsorption_at_10_Pa_eV": {"rev-vdW-DF2": [-2.1, -1.81, -1.52], "r²SCAN+rVV10": [-2.39, -2.1, -1.82], "optB88-vdW": [-2.19, -1.9, -1.61], "RPBE": [-0.4, -0.11, 0.18]}, "log10_rate_constant_per_s": {"rev-vdW-DF2": [-18.7, -12.3, -7.9], "r²SCAN+rVV10": [-21.9, -14.9, -10.1], "optB88-vdW": [-19.7, -13.1, -8.6], "RPBE": [-0.6, 2.6, 4.9], "range": [21.3, 17.5, 15.0], "range_without_RPBE": [3.2, 2.6, 2.2]}}, "in_rev-vdW-DF2": {"bonded": "Ti to 1 N and 4 Ti; I to 1 Ti (×3)", "bonds_to_the_slab_Å": {"Ti1–N(s)": [1.94], "Ti1–Ti(s)": [2.92, 3.03, 3.03, 3.16], "I2–Ti(s)": [3.01], "I3–Ti(s)": [2.94], "I4–Ti(s)": [3.01]}, "own_bonds_Å": {"Ti1–I2": 2.69, "Ti1–I3": 2.73, "Ti1–I4": 2.69}, "bader_charge_e": -0.32, "bader_charges_e": {"Ti1": 1.36, "I2": -0.57, "I3": -0.55, "I4": -0.57}, "work_function_eV": {"clean": 3.17, "with_it": 4.23}, "d_band_centre_of_the_bonded_atoms_when_clean_eV": 0.79, "moment_of_the_cell_μB": 0.93, "largest_move_of_a_slab_atom_Å": 0.16, "wavenumbers_cm-1": "29 33 38 50 58 75 76 79 116 194 260 301", "poses_and_their_eV_above_it_on_the_structures_mesh": [["Ti to 1 N and 4 Ti; I to 1 Ti (×3)", 0.0], ["Ti to 1 N and 4 Ti; I to 1 Ti (×3)", 0.02]], "structure_Å": "Ti1 0.00 0.00 2.03; I2 -0.12 -2.54 2.91; I3 2.55 0.50 2.87; I4 -1.09 2.29 2.90; Ti(s) -0.58 2.13 -0.05; Ti(s) 2.03 0.41 -0.03; Ti(s) -2.28 -0.46 -0.11; Ti(s) 0.28 -2.19 -0.05; N(s) -0.12 -0.03 0.09"}, "run_times": ["a search for a fragment's poses with the learned potential PET-MAD (100 atoms): 340 s on 16 vCPUs (AMD EPYC).", "relaxations with a learned potential, and not DFT (100 atoms): 9 s on one shared H100.", "rev-vdW-DF2 relaxation of a slab, 4 runs (96 to 100 atoms): 72 to 547 s each on 16 vCPUs (Intel Xeon).", "rev-vdW-DF2 single point on a slab, with a search for lower electronic states, 3 runs (96 to 100 atoms): 50 to 411 s each on 16 vCPUs (AMD EPYC, Intel Xeon).", "r²SCAN+rVV10 single point on a slab, with a search for lower electronic states, 2 runs (96 to 100 atoms): 131 to 398 s each on 16 vCPUs (AMD EPYC).", "optB88-vdW single point on a slab, with a search for lower electronic states, 2 runs (96 to 100 atoms): 105 to 582 s each on 16 vCPUs (Intel Xeon).", "RPBE single point on a slab, with a search for lower electronic states, 2 runs (96 to 100 atoms): 47 to 259 s each on 16 vCPUs (AMD EPYC, Intel Xeon).", "rev-vdW-DF2 force constants of an adsorbate by finite differences in the DFT code (100 atoms): 539 s on 16 vCPUs (AMD EPYC)."]}